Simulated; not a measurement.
{"material": "amorphous SiO₂/largely crystalline HfO₂ with an oxide layer of 75% Ti and 25% Be", "family": "dipole layers between amorphous silica and largely crystalline hafnia", "design": {"dopant": "Ti", "codopant": "Be", "share": 25}, "added_cations_1e14_per_cm2": {"Be": 1.81, "Ti": 5.44}, "method": "Learned potentials made this structure. NEP89 quenched the two films, and PET-MAD relaxed them, and then, with every mass set to 25 u, melted the middle of the stack at 5000 K, held it at 3200 K for 4.5 ps, cooled it to 1400 K in 9 ps and then to 100 K, and relaxed it. r²SCAN at 500 eV (PAW, Γ point, dipole correction) then relaxed it for up to 12 steps, towards 0.12 eV/Å. Atoms tagged 0 stayed where the potentials put them, and those tagged 2 moved as one body. The undoped stacks' and crystalline oxides' values were calculated beforehand in the DFT code, with the same PAW files. A threshold shift is the vacuum step of a blank, which is the same stack with a layer of HfO₂, less this stack's.", "check_against_measurements": "This method missed its check: for six elements, differences between mean shifts were 0.32 V off, where 0.25 was allowed and predicting no change gives 0.44. That supports a large change's direction, and not its size. The other quantities are unchecked. No measured shift was compared for Be. Measured with Ti alone, in other stacks: about +0.25 V for 1 nm of its oxide (Maeng et al., Applied Physics Letters 96, 082905, 2010).", "limits": "There is no silicon channel, gate metal or fixed charge, and the layer was put at the interface by hand. The potentials have no explicit long-range electrostatics. PET-MAD's energies favour large dipoles more than r²SCAN's do, so it probably exaggerates differences between layers. The slab's free faces can set its gap. The melt's height is fixed by an assumed volume for each oxide, which the added thickness mostly repeats.", "note": "This is one small glass. Its step scatters from glass to glass by 0.6 to 1.2 V, depending on the layer, so only the mean of many is a prediction. A state's shares are as the DFT code divides it among the atoms, and another division would give other shares.", "zero_of_the_shifts": "The blank only adds HfO₂ to HfO₂, which should shift nothing, yet its vacuum step lies 0.26 ± 0.05 V from that of the stack with no layer, for an unknown cause. So the zero of these shifts is unsure by about that much, and those from the blank were mostly more negative than the measured ones. This layer's mean shift is negative from the blank and positive from the stack with no layer, so the calculation doesn't show which way it moves a threshold.", "threshold_shift_of_all_cells_V": {"mean": -0.066, "standard_error": 0.066, "cells": 126, "mean_from_the_stack_with_no_layer": 0.199}, "r2SCAN": {"vacuum_step_hafnia_less_silica_eV": -1.415, "slab_gap_eV": 3.095, "highest_filled_state_shares": {"Si": 0.0, "O": 0.94, "Hf": 0.06, "Ti": 0.0, "Be": 0.0}, "lowest_empty_state_shares": {"Si": 0.0, "O": 0.18, "Hf": 0.03, "Ti": 0.78, "Be": 0.0}, "threshold_shift_V": 0.254, "largest_force_left_eV_per_angstrom": 0.077, "dopants": {"Be": {"effective_coordination_number": 3.46, "oxygen_bond_angstrom": 1.59, "share_of_its_oxygens_on_Si": 0.29, "share_of_its_oxygens_on_Hf": 1.0}, "Ti": {"effective_coordination_number": 4.13, "oxygen_bond_angstrom": 1.86, "share_of_its_oxygens_on_Si": 0.14, "share_of_its_oxygens_on_Hf": 0.77}}, "Si_O_Si_bridges": 44, "oxygens_on_one_Si": 9, "O_O_bonds": 0}, "structure_from_the_learned_potentials": {"cell_angstrom": [10.5, 10.5, 29.0], "elements": "Si Si O O Si O Si O Si Si O O O O O O Si O O Si O O Si O O O O O Si O O O O Si O O Si Si O O Si O Si Si O O Si Si O O O O O O Si O O O O O O O Si O O Si O Si Si O O Si O O O O O O Hf O Hf O O O Hf O O O O O O O Hf O O Hf O O O Hf O Hf Hf Hf Hf O Hf O Hf Hf O Hf O O O O O Hf O O Hf Hf O O Hf Hf O O O O O O O O O Hf Hf O O O Hf O Hf Hf O O O Ti Ti O O Ti O O O O O O Be Ti O Ti O O Be Ti", "tags": "0101000011100001110111100100111111100110000111000101011000111001111011102221111221112111112212221111212212212112212121122121211112111222112111121111111111111111111111", "positions_angstrom": [[4.026, 0.804, 6.164], [8.677, 4.632, 10.311], [7.85, 9.579, 5.318], [7.885, 5.997, 9.951], [6.425, 9.243, 6.075], [7.815, 1.216, 8.532], [9.622, 6.257, 5.993], [5.628, 2.714, 8.811], [4.774, 7.97, 11.036], [2.29, 2.77, 10.472], [1.664, 6.651, 12.286], [0.784, 2.546, 5.473], [5.471, 4.987, 5.524], [0.204, 5.222, 5.293], [9.85, 6.064, 7.612], [5.806, 7.666, 9.786], [6.927, 2.083, 9.573], [2.198, 10.15, 9.803], [6.724, 6.075, 7.585], [6.481, 6.305, 9.196], [9.883, 4.351, 9.302], [3.64, 3.592, 10.279], [0.137, 3.91, 12.203], [9.876, 7.841, 5.646], [8.093, 5.905, 5.484], [4.984, 9.515, 11.507], [2.8, 4.302, 5.412], [1.184, 4.244, 7.486], [8.508, 9.696, 13.446], [6.535, 0.906, 10.585], [1.469, 6.085, 9.485], [2.028, 2.104, 9.048], [6.057, 4.501, 14.252], [4.668, 3.97, 9.103], [5.466, 5.186, 9.747], [3.598, 0.368, 7.697], [8.024, 10.09, 8.441], [1.698, 7.167, 10.714], [5.119, 7.001, 12.321], [4.524, 2.376, 6.008], [1.084, 0.961, 5.776], [5.212, 10.276, 5.691], [9.383, 9.387, 5.888], [9.737, 9.224, 10.806], [9.402, 4.877, 11.768], [5.146, 1.545, 12.566], [1.238, 4.073, 5.874], [2.177, 0.593, 8.486], [4.113, 4.438, 7.665], [7.105, 10.291, 12.917], [6.049, 7.687, 5.677], [3.228, 7.718, 10.545], [2.629, 0.649, 5.295], [8.447, 9.353, 9.832], [9.539, 2.102, 14.146], [6.734, 9.429, 7.678], [9.28, 9.691, 7.493], [1.032, 0.646, 7.364], [7.728, 3.31, 10.279], [1.15, 3.772, 10.956], [0.419, 8.155, 10.46], [10.432, 10.447, 5.194], [4.257, 4.004, 6.107], [9.575, 0.385, 13.909], [5.23, 7.153, 15.255], [1.552, 0.131, 11.249], [10.462, 0.19, 10.853], [0.467, 5.274, 8.506], [5.911, 0.288, 11.935], [9.208, 8.819, 12.275], [1.659, 9.818, 12.638], [6.55, 6.152, 5.991], [5.274, 9.674, 22.994], [7.74, 8.255, 21.651], [2.725, 9.798, 23.107], [3.304, 1.106, 14.464], [5.236, 4.098, 21.021], [10.428, 1.103, 21.131], [3.857, 1.415, 16.549], [10.248, 9.826, 23.15], [9.576, 1.251, 22.797], [3.058, 9.247, 18.753], [0.059, 8.035, 21.169], [10.317, 7.977, 17.649], [9.343, 4.589, 22.664], [2.13, 0.398, 16.601], [0.536, 1.981, 14.96], [9.692, 5.362, 18.259], [5.78, 1.538, 17.958], [10.327, 4.84, 20.912], [2.836, 6.455, 23.034], [7.764, 4.403, 21.48], [1.582, 7.495, 14.446], [0.34, 2.914, 22.943], [8.209, 6.281, 23.125], [6.496, 9.859, 21.424], [8.307, 8.7, 14.686], [10.049, 0.148, 17.393], [4.799, 7.183, 20.76], [1.18, 3.951, 15.375], [5.304, 1.199, 21.188], [6.378, 9.968, 18.173], [3.979, 8.137, 22.545], [1.669, 2.91, 21.418], [8.986, 9.065, 16.49], [2.492, 8.164, 21.131], [1.381, 9.861, 21.5], [2.268, 1.571, 11.582], [4.031, 0.951, 22.798], [9.68, 1.011, 19.196], [2.081, 6.553, 19.256], [9.401, 7.93, 22.702], [0.149, 6.341, 23.006], [5.49, 9.362, 19.814], [2.57, 4.702, 21.19], [8.694, 2.835, 19.321], [5.557, 1.641, 23.805], [5.115, 3.072, 19.209], [7.686, 5.906, 16.12], [8.427, 2.861, 23.506], [6.705, 6.229, 21.607], [0.88, 6.232, 17.606], [7.815, 0.771, 22.076], [1.03, 2.67, 19.486], [4.099, 4.838, 22.699], [6.583, 6.324, 17.755], [7.405, 8.278, 17.582], [4.81, 7.346, 17.868], [3.047, 6.125, 14.338], [3.255, 2.915, 22.868], [0.759, 10.082, 19.524], [4.798, 9.945, 16.669], [7.929, 0.032, 19.439], [5.328, 6.667, 22.981], [2.509, 1.046, 21.276], [1.463, 6.365, 21.436], [4.406, 2.826, 13.832], [1.447, 4.238, 17.357], [5.787, 4.194, 23.485], [3.4, 2.615, 18.286], [1.562, 0.169, 14.52], [2.339, 7.656, 16.734], [1.309, 9.434, 17.717], [6.616, 2.708, 22.566], [0.668, 6.015, 15.545], [7.425, 6.008, 19.584], [7.628, 3.4, 16.779], [8.894, 4.59, 19.604], [3.651, 7.695, 19.313], [3.852, 4.503, 12.84], [9.548, 3.864, 14.784], [4.094, 8.282, 16.108], [7.644, 0.151, 16.595], [9.943, 2.515, 12.612], [0.505, 9.05, 15.339], [3.076, 3.294, 15.447], [1.212, 4.391, 13.343], [3.051, 8.875, 14.667], [2.488, 5.328, 12.985], [4.892, 5.972, 13.802], [5.577, 4.584, 18.164], [7.055, 1.812, 16.182], [7.925, 2.136, 14.565], [5.44, 2.084, 15.431], [1.916, 3.185, 18.392], [7.789, 4.375, 15.247]]}, "structure_after_r2SCAN": {"cell_angstrom": [10.5, 10.5, 29.0], "elements": "Si Si O O Si O Si O Si Si O O O O O O Si O O Si O O Si O O O O O Si O O O O Si O O Si Si O O Si O Si Si O O Si Si O O O O O O Si O O O O O O O Si O O Si O Si Si O O Si O O O O O O Hf O Hf O O O Hf O O O O O O O Hf O O Hf O O O Hf O Hf Hf Hf Hf O Hf O Hf Hf O Hf O O O O O Hf O O Hf Hf O O Hf Hf O O O O O O O O O Hf Hf O O O Hf O Hf Hf O O O Ti Ti O O Ti O O O O O O Be Ti O Ti O O Be Ti", "tags": "0101000011100001110111100100111111100110000111000101011000111001111011102221111221112111112212221111212212212112212121122121211112111222112111121111111111111111111111", "positions_angstrom": [[4.026, 0.804, 6.164], [8.65, 4.61, 10.291], [7.85, 9.579, 5.318], [7.867, 5.982, 9.947], [6.425, 9.243, 6.075], [7.815, 1.216, 8.532], [9.622, 6.257, 5.993], [5.628, 2.714, 8.811], [4.706, 7.89, 11.08], [2.255, 2.762, 10.475], [1.532, 6.53, 12.294], [0.784, 2.546, 5.473], [5.471, 4.987, 5.524], [0.204, 5.222, 5.293], [9.85, 6.064, 7.612], [5.753, 7.618, 9.833], [6.906, 2.062, 9.572], [2.177, 10.143, 9.798], [6.724, 6.075, 7.585], [6.459, 6.288, 9.2], [9.876, 4.351, 9.3], [3.596, 3.599, 10.265], [0.023, 3.808, 12.205], [9.876, 7.841, 5.646], [8.093, 5.905, 5.484], [4.891, 9.448, 11.505], [2.8, 4.302, 5.412], [1.184, 4.244, 7.486], [8.368, 9.572, 13.386], [6.432, 0.91, 10.579], [1.465, 6.052, 9.497], [2.003, 2.098, 9.051], [5.847, 4.36, 14.285], [4.653, 3.955, 9.103], [5.459, 5.159, 9.753], [3.598, 0.368, 7.697], [8.024, 10.09, 8.441], [1.636, 7.106, 10.754], [4.997, 6.914, 12.382], [4.524, 2.376, 6.008], [1.084, 0.961, 5.776], [5.212, 10.276, 5.691], [9.383, 9.387, 5.888], [9.704, 9.186, 10.794], [9.328, 4.812, 11.773], [4.991, 1.426, 12.594], [1.238, 4.073, 5.874], [2.177, 0.593, 8.486], [4.113, 4.438, 7.665], [7.011, 10.228, 12.843], [6.049, 7.687, 5.677], [3.159, 7.662, 10.605], [2.629, 0.649, 5.295], [8.412, 9.331, 9.824], [9.339, 1.985, 14.118], [6.734, 9.429, 7.678], [9.28, 9.691, 7.493], [1.032, 0.646, 7.364], [7.717, 3.279, 10.274], [1.089, 3.715, 10.994], [0.384, 8.115, 10.458], [10.432, 10.447, 5.194], [4.257, 4.004, 6.107], [9.432, 0.254, 13.871], [5.006, 6.941, 15.37], [1.512, 0.117, 11.236], [10.42, 0.156, 10.832], [0.467, 5.274, 8.506], [5.803, 0.232, 11.898], [9.134, 8.731, 12.237], [1.563, 9.795, 12.613], [6.55, 6.152, 5.991], [4.605, 9.174, 23.031], [7.07, 7.755, 21.688], [2.055, 9.298, 23.144], [2.993, 0.954, 14.482], [4.585, 3.958, 20.968], [9.788, 0.692, 21.165], [3.511, 1.207, 16.54], [9.578, 9.325, 23.187], [8.906, 0.751, 22.834], [2.57, 8.919, 18.871], [-0.621, 7.523, 21.194], [9.913, 7.708, 17.569], [8.673, 4.088, 22.701], [1.808, 0.158, 16.627], [0.299, 1.82, 14.985], [9.231, 5.142, 18.397], [5.354, 1.396, 17.957], [9.702, 4.335, 20.974], [2.166, 5.955, 23.072], [7.094, 3.903, 21.517], [1.297, 7.257, 14.564], [-0.33, 2.414, 22.981], [7.539, 5.78, 23.162], [5.826, 9.359, 21.461], [8.056, 8.565, 14.595], [9.696, -0.123, 17.327], [4.294, 7.041, 20.838], [0.949, 3.743, 15.402], [4.634, 0.699, 21.225], [6.045, 9.858, 18.183], [3.309, 7.637, 22.582], [0.999, 2.41, 21.455], [8.576, 8.829, 16.462], [1.822, 7.664, 21.168], [0.711, 9.361, 21.538], [2.247, 1.555, 11.581], [3.361, 0.451, 22.835], [9.335, 0.742, 19.14], [1.639, 6.136, 19.242], [8.732, 7.43, 22.739], [-0.521, 5.84, 23.043], [5.119, 9.069, 19.678], [1.9, 4.202, 21.227], [8.208, 2.546, 19.23], [4.887, 1.141, 23.843], [4.633, 2.967, 19.088], [7.445, 5.78, 16.154], [7.757, 2.36, 23.543], [6.035, 5.729, 21.644], [0.401, 5.935, 17.655], [7.145, 0.27, 22.113], [0.509, 2.203, 19.439], [3.429, 4.338, 22.736], [6.17, 6.152, 17.702], [6.977, 8.088, 17.553], [4.359, 7.067, 17.906], [2.851, 5.992, 14.395], [2.586, 2.415, 22.905], [0.222, 9.66, 19.53], [4.423, 9.718, 16.706], [7.584, -0.168, 19.369], [4.658, 6.167, 23.018], [1.839, 0.546, 21.313], [0.793, 5.865, 21.474], [4.107, 2.633, 13.832], [0.927, 3.912, 17.404], [5.118, 3.694, 23.523], [2.925, 2.396, 18.276], [1.257, -0.048, 14.519], [1.966, 7.436, 16.749], [0.916, 9.166, 17.69], [5.947, 2.208, 22.603], [0.376, 5.764, 15.6], [6.834, 5.637, 19.594], [7.293, 3.25, 16.733], [8.317, 4.261, 19.61], [3.157, 7.354, 19.319], [3.659, 4.389, 12.881], [9.3, 3.692, 14.767], [3.773, 8.06, 16.145], [7.279, -0.032, 16.539], [9.814, 2.412, 12.601], [0.187, 8.823, 15.298], [2.844, 3.14, 15.511], [1.036, 4.288, 13.394], [2.737, 8.696, 14.73], [2.304, 5.228, 13.025], [4.698, 5.831, 13.832], [5.084, 4.404, 17.977], [6.782, 1.641, 16.069], [7.716, 1.941, 14.519], [5.142, 1.859, 15.403], [1.412, 2.844, 18.403], [7.548, 4.267, 15.253]]}, "run_times": ["melt and quench of 2 cells with the learned potential PET-MAD, 64 runs (166 atoms): 2,324 to 5,666 s each on 4 vCPUs (AMD EPYC, Intel Xeon).", "r²SCAN relaxation, 128 runs (166 atoms): 115 to 806 s each on 16 vCPUs (AMD EPYC, Intel Xeon).", "HSE06 single point, 4 runs (166 atoms): 637 to 804 s each on 16 vCPUs (AMD EPYC, Intel Xeon)."]}